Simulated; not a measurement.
{"formula": "Li3BO3", "space_group": "P2_1/c", "property": "the electronic and static permittivities, Born charges and optical vibrations at Γ", "method": {"name": "the dielectric response, starting from the crystal as relaxed in HSE06+D3", "program": "our DFT code", "run_in": "HSE06+D3", "as_run": ["Our DFT code calculated the response to a field and the vibrations at Γ by perturbation theory in HSE06+D3, for the relaxed crystal. The force constants come from a coarser k-mesh than usual, and are corrected by the change that r²SCAN shows between the two."], "by_quantity": ["birefringence: HSE06+D3, of the electrons alone, at long wavelengths; in size", "refractive index: HSE06+D3, of the electrons alone, at long wavelengths"], "in_general": "Perturbation theory gives the electronic permittivity and, except in most magnets, the Born charges. Where it can't take the ground state's functional, another stands in. Harmonic vibrations give the ions' part. Against measurements, r²SCAN's electronic permittivity was typically 5% off (HSE06's 2%), at worst 31% high or 66% low, and the top frequency 3%. Across 120 crystals, r²SCAN's static permittivity was typically 4% off below 20, and 21% above. Our DFT code gives the electrons' response and force constants. A repeat uses VASP. Our own scripts take slopes where runs give only forces or Berry phases, impose symmetry and sum rules, find the modes, and apply Gonze and Lee's formulas."}, "notes": ["Our DFT code calculated the response to a field and the vibrations at Γ by perturbation theory in HSE06+D3, for the relaxed crystal. The force constants come from a coarser k-mesh than usual, and are corrected by the change that r²SCAN shows between the two."], "structure": {"cell": {"a": 3.168, "b": 9.03, "c": 8.169, "beta": 100.64}, "sites": [["Li", "4e", 0.0075, 0.2336, 0.4835], ["Li", "4e", 0.2232, 0.0236, 0.888], ["Li", "4e", 0.4101, 0.5721, 0.8675], ["B", "4e", 0.3021, 0.1865, 0.2462], ["O", "4e", 0.1309, 0.1728, 0.7223], ["O", "4e", 0.2747, 0.0938, 0.1111], ["O", "4e", 0.4744, 0.1372, 0.4023]], "relaxed_in": "HSE06+D3", "starting_structure": "a measured one from the Crystallography Open Database"}, "values": {"electronic_permittivity": 2.51, "static_permittivity": 6.4, "refractive_index": 1.584, "birefringence": 0.067, "lowest_optical_vibration_at_Γ_in_cm⁻¹": 119, "highest_vibration_at_Γ_without_the_longitudinal_shift_in_cm⁻¹": 1435, "highest_vibration_at_Γ_with_the_longitudinal_shift_in_cm⁻¹": 1455}, "notes_on_the_results": {"notes": ["Electronic permittivity ε∞, with the ions held: 2.52 along b, and from 2.40 to 2.61 in the plane of a and c, with a mean of 2.51. Well below the gap and above the vibrations, the mean gives a refractive index of 1.584, and the birefringence is 0.067.", "Born charges in e, as means over directions, with their range over an element's sites: Li +0.99 to +1.05, B +1.92, O −1.67 to −1.64.", "Static permittivity, with the ions free and the cell held: 5.88 along b, and from 5.10 to 8.17 in the plane of a and c, with a mean of 6.38. Of the 3.87 that the ions add to the mean, 0.49 comes from the vibration at 213 cm⁻¹ (kinetic energy 56% O and 43% Li), 0.48 from that at 414 cm⁻¹ (82% Li and 15% O) and 0.38 from that at 573 cm⁻¹ (84% Li and 16% O). The polar vibrations' mean frequency, weighted by what each adds and taken over inverse squares, is 362 cm⁻¹. That leaves out those under 213 cm⁻¹, which together add only 0.08.", "Optical vibrations at Γ, without the longitudinal shift, run from 119 to 1435 cm⁻¹, and number 81. The lowest one's kinetic energy is 66% O, 24% Li and 10% B, and the highest one's 71% B and 28% O. With the field that a long polar wave brings, the highest frequency in any direction is 1455 cm⁻¹."]}, "run_times": {"this_calculation": ["Our DFT code, HSE06+D3 DFPT Γ-point phonons with their ground state (28 atoms, 24 k-points): 6.7 min on 16 vCPUs (AMD EPYC).", "Our DFT code, r²SCAN DFPT Γ-point phonons with their ground state, 2 runs (28 atoms): 21 s (24 k-points) and 61 s (48 k-points) on 16 vCPUs (Intel Xeon).", "Our DFT code, HSE06 single point (28 atoms, 12 k-points): 13 s on 16 vCPUs (AMD EPYC).", "Our DFT code, HSE06 DFPT permittivity and Born charges with their ground state (28 atoms, 12 k-points): 2.6 min on 16 vCPUs (Intel Xeon).", "Together these used 2.9 vCPU-hours."]}}